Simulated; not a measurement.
{"material": "amorphous Sc₀.₈Y₀.₂O₁.₅ on Si", "family": "amorphous insulators on silicon, germanium and other cubic channels", "design": {"channel": "Si", "host": "Sc", "guest": "Y", "share": 0.2, "nitrogen": 0}, "what": "one cell of amorphous Sc₀.₈Y₀.₂O₁.₅", "formula": "Sc32Y8O60", "method": "Quenched from the melt with the learned potential PET-MAD, which also gave the vibrations, and relaxed with its cell in r²SCAN (our DFT code). The gap with vibrations is from one snapshot, so its difference from the gap at rest is noisy. A gap is at Γ. It passes over one filled level for every 20 anions, and up to as many empty ones that are spread over fewer than ten atoms. Our DFT code is version 0.2.0, and VASP is version 6.6.1, in our patched build r10. PET-MAD gives forces in two ways, as the gradient of its energy and by a quicker direct prediction, which needn't agree with it. This cell was quenched with the gradient, and the glasses in the method's own check against measurements with the direct forces. The optical permittivity is from r²SCAN in VASP.", "check_against_measurements": {"summary": "This method failed its check, against internal photoemission from one group on 12 channels and photoemission from seven groups on silicon. Between channels, a change in the insulator's conduction edge over the channel's valence edge was 0.68 eV off (root mean square), where 0.5 was allowed and predicting no change gives 0.70. A change of insulator was 0.69 eV off for electrons, against 0.64, and 0.87 for holes, against 0.92. Without silica, both were about twice as far off as predicting no change. Against internal photoemission, the conduction edges of insulators other than silica lay 0.5 eV too low on silicon, on average, and 0.5 eV too high on germanium. Barriers for holes were 0.7 eV too high on average, and Al₂O₃'s and HfO₂'s on silicon 0.9 to 2.3 eV too high. Nine of the alloy channels weren't compared, SiGe among them. The channel's gap, which the barrier for electrons subtracts, is unchecked, as are the density, the permittivity and the bonds.", "properties": {}}, "caveats": ["By our own rule, a cell is partly crystallised if its cations' strongest Bragg peak is over half a perfect crystal's. Glassy ones have 0.15 to 0.4 of it, and some lie between.", "The hybrid's gaps of these glasses can miss those of real films by about 2 eV either way. Silica's is 9.9 eV against a measured 8.9 (Afanas'ev and Stesmans, 2000)."], "quench_ps": 13.8, "partly_crystallised": false, "density_g_cm3": 4.052, "optical_permittivity_zz": 4.139, "gap_ev": {"r2scan": 4.187, "hse06": 5.251, "dielectric_dependent_pbe0": 5.92, "dielectric_dependent_pbe0_with_vibrations": 5.532}, "cations": {"Sc": {"anions_around": 5.719, "median_bond_angstrom": 2.114}, "Y": {"anions_around": 6.625, "median_bond_angstrom": 2.282}}, "largest_force_left_ev_angstrom": 0.025, "structure_from_learned_potential": {"lattice_angstrom": [[10.849, 0.0, 0.0], [0.0, 10.849, 0.0], [0.0, 0.0, 10.849]], "sites_fractional": [["Sc", 0.88, 0.265, 0.3678], ["O", 0.9382, 0.9404, 0.4352], ["O", 0.1723, 0.8209, 0.2312], ["Y", 0.719, 0.414, 0.5811], ["Sc", 0.3608, 0.7725, 0.1816], ["Sc", 0.3088, 0.412, 0.1786], ["Sc", 0.5325, 0.2899, 0.326], ["Sc", 0.1723, 0.1839, 0.3788], ["O", 0.1253, 0.389, 0.8364], ["O", 0.0931, 0.5924, 0.0385], ["O", 0.3636, 0.2211, 0.7709], ["Sc", 0.7294, 0.7193, 0.1261], ["O", 0.7108, 0.3055, 0.2469], ["Y", 0.4358, 0.8424, 0.9075], ["O", 0.7666, 0.2059, 0.5254], ["Sc", 0.97, 0.7254, 0.9594], ["Sc", 0.5151, 0.4586, 0.9061], ["O", 0.6405, 0.5648, 0.9944], ["Sc", 0.1494, 0.8155, 0.727], ["Y", 0.8064, 0.8159, 0.554], ["O", 0.8413, 0.9439, 0.7107], ["O", 0.3852, 0.5198, 0.5039], ["Y", 0.0497, 0.3219, 0.6409], ["O", 0.3535, 0.4277, 0.9955], ["Y", 0.795, 0.2541, 0.8389], ["Sc", 0.2057, 0.5834, 0.4622], ["O", 0.6424, 0.1437, 0.7496], ["O", 0.3816, 0.4951, 0.7589], ["Sc", 0.5068, 0.5868, 0.3562], ["Sc", 0.2415, 0.2678, 0.9357], ["Sc", 0.381, 0.3656, 0.6193], ["O", 0.8043, 0.5538, 0.1889], ["Y", 0.2507, 0.5804, 0.889], ["O", 0.8643, 0.1176, 0.2504], ["Sc", 0.0111, 0.4371, 0.9734], ["Sc", 0.504, 0.1623, 0.8864], ["O", 0.4205, 0.9171, 0.3033], ["Sc", 0.1509, 0.9498, 0.082], ["O", 0.2474, 0.7564, 0.5197], ["O", 0.7705, 0.759, 0.3557], ["Sc", 0.9683, 0.5863, 0.6912], ["O", 0.2161, 0.0051, 0.4705], ["O", 0.4907, 0.4439, 0.2322], ["O", 0.1191, 0.1262, 0.9627], ["O", 0.6115, 0.5009, 0.7438], ["Sc", 0.8895, 0.9241, 0.2467], ["Sc", 0.0868, 0.6621, 0.2097], ["O", 0.9295, 0.7561, 0.1458], ["O", 0.8893, 0.5696, 0.8874], ["O", 0.6582, 0.5285, 0.4291], ["O", 0.0864, 0.6633, 0.8073], ["O", 0.5481, 0.7176, 0.22], ["Sc", 0.3725, 0.8928, 0.4768], ["O", 0.565, 0.9987, 0.9452], ["O", 0.8712, 0.3212, 0.0271], ["Sc", 0.3757, 0.0845, 0.1857], ["Sc", 0.8349, 0.5809, 0.3658], ["O", 0.7824, 0.785, 0.9453], ["O", 0.1113, 0.5073, 0.5941], ["O", 0.7144, 0.9148, 0.1803], ["O", 0.3383, 0.2586, 0.2937], ["O", 0.8764, 0.4014, 0.7141], ["O", 0.5473, 0.1231, 0.2473], ["O", 0.1819, 0.0886, 0.2121], ["O", 0.0319, 0.655, 0.3828], ["O", 0.672, 0.9648, 0.4875], ["Sc", 0.7189, 0.4183, 0.1043], ["O", 0.0852, 0.8686, 0.9153], ["Sc", 0.5994, 0.112, 0.574], ["Sc", 0.2736, 0.0966, 0.6409], ["O", 0.8166, 0.0749, 0.9363], ["Sc", 0.0939, 0.8445, 0.4461], ["O", 0.0129, 0.7739, 0.6039], ["Sc", 0.7183, 0.9405, 0.851], ["O", 0.3244, 0.7544, 0.7661], ["O", 0.5071, 0.7522, 0.4746], ["O", 0.795, 0.6388, 0.6461], ["Sc", 0.0284, 0.1852, 0.134], ["O", 0.3819, 0.1772, 0.0254], ["O", 0.3402, 0.9255, 0.0714], ["Sc", 0.0009, 0.0331, 0.86], ["O", 0.1429, 0.3419, 0.0795], ["O", 0.4337, 0.0139, 0.6047], ["O", 0.0128, 0.185, 0.4934], ["O", 0.9799, 0.9953, 0.1038], ["Y", 0.709, 0.1159, 0.1271], ["O", 0.2639, 0.5796, 0.2688], ["O", 0.617, 0.3025, 0.9595], ["Sc", 0.7215, 0.6351, 0.8304], ["O", 0.9505, 0.1668, 0.7376], ["O", 0.145, 0.0016, 0.7232], ["Sc", 0.8933, 0.0787, 0.5779], ["O", 0.5915, 0.776, 0.7828], ["O", 0.8828, 0.4297, 0.4579], ["O", 0.2399, 0.2622, 0.5556], ["Y", 0.47, 0.6557, 0.6538], ["O", 0.5282, 0.288, 0.524], ["O", 0.0465, 0.2881, 0.2883], ["Sc", 0.608, 0.8684, 0.335], ["O", 0.3725, 0.6894, 0.0152]]}, "structure_after_r2scan": {"lattice_angstrom": [[10.829, -0.081, 0.037], [-0.081, 11.005, -0.159], [0.037, -0.159, 10.698]], "sites_fractional": [["Sc", 0.8782, 0.266, 0.3667], ["O", 0.9384, 0.9379, 0.4346], ["O", 0.1725, 0.8218, 0.235], ["Y", 0.7161, 0.412, 0.5834], ["Sc", 0.3633, 0.7732, 0.1823], ["Sc", 0.3076, 0.412, 0.1788], ["Sc", 0.5302, 0.2951, 0.3264], ["Sc", 0.1697, 0.1839, 0.379], ["O", 0.1252, 0.3881, 0.8345], ["O", 0.0949, 0.5941, 0.0362], ["O", 0.3618, 0.2256, 0.7705], ["Sc", 0.73, 0.7129, 0.1312], ["O", 0.7111, 0.304, 0.2484], ["Y", 0.4367, 0.8461, 0.9052], ["O", 0.7633, 0.2083, 0.5215], ["Sc", 0.9733, 0.7251, 0.9592], ["Sc", 0.5157, 0.4619, 0.9106], ["O", 0.6449, 0.567, 0.9998], ["Sc", 0.1536, 0.8116, 0.7227], ["Y", 0.8104, 0.8137, 0.5581], ["O", 0.8434, 0.9449, 0.715], ["O", 0.3827, 0.5203, 0.5016], ["Y", 0.0457, 0.3207, 0.6403], ["O", 0.3509, 0.4291, 0.9944], ["Y", 0.7967, 0.2503, 0.84], ["Sc", 0.2044, 0.5858, 0.4614], ["O", 0.6401, 0.1546, 0.745], ["O", 0.3836, 0.4956, 0.7582], ["Sc", 0.5051, 0.5866, 0.3551], ["Sc", 0.2402, 0.2694, 0.9334], ["Sc", 0.3763, 0.3668, 0.6172], ["O", 0.8071, 0.5524, 0.1912], ["Y", 0.2519, 0.5813, 0.8867], ["O", 0.8647, 0.1174, 0.2479], ["Sc", 0.0109, 0.4376, 0.9738], ["Sc", 0.5031, 0.1662, 0.8838], ["O", 0.4255, 0.9155, 0.3071], ["Sc", 0.1519, 0.9465, 0.0825], ["O", 0.2429, 0.7592, 0.52], ["O", 0.7668, 0.7538, 0.357], ["Sc", 0.9689, 0.5843, 0.6867], ["O", 0.2174, 0.0045, 0.468], ["O", 0.4932, 0.443, 0.2265], ["O", 0.117, 0.1287, 0.9598], ["O", 0.6119, 0.5034, 0.7468], ["Sc", 0.8889, 0.9271, 0.2441], ["Sc", 0.0856, 0.6634, 0.2102], ["O", 0.9323, 0.7569, 0.1489], ["O", 0.892, 0.5714, 0.8849], ["O", 0.6521, 0.5255, 0.4323], ["O", 0.0899, 0.6621, 0.803], ["O", 0.5483, 0.7157, 0.2211], ["Sc", 0.3722, 0.891, 0.4811], ["O", 0.5664, 0.005, 0.9421], ["O", 0.8699, 0.3247, 0.0273], ["Sc", 0.3745, 0.0875, 0.1854], ["Sc", 0.8332, 0.5791, 0.3715], ["O", 0.7871, 0.784, 0.9487], ["O", 0.1117, 0.5034, 0.5907], ["O", 0.7125, 0.9137, 0.183], ["O", 0.3364, 0.2628, 0.2941], ["O", 0.8738, 0.3985, 0.7169], ["O", 0.5437, 0.1271, 0.251], ["O", 0.1806, 0.0886, 0.2106], ["O", 0.0303, 0.6508, 0.3837], ["O", 0.6805, 0.9665, 0.4942], ["Sc", 0.7172, 0.4157, 0.1074], ["O", 0.0885, 0.8672, 0.9124], ["Sc", 0.5965, 0.1161, 0.5701], ["Sc", 0.2714, 0.0975, 0.6396], ["O", 0.8161, 0.0759, 0.9395], ["Sc", 0.0956, 0.8477, 0.4425], ["O", 0.011, 0.7728, 0.6032], ["Sc", 0.7219, 0.9331, 0.8577], ["O", 0.3297, 0.7517, 0.7614], ["O", 0.5062, 0.7527, 0.4773], ["O", 0.7952, 0.6352, 0.6423], ["Sc", 0.0286, 0.1836, 0.1311], ["O", 0.3788, 0.1785, 0.0255], ["O", 0.3418, 0.9253, 0.0736], ["Sc", 0.0015, 0.0296, 0.8551], ["O", 0.1402, 0.3442, 0.0798], ["O", 0.4334, 0.017, 0.6072], ["O", 0.0071, 0.1814, 0.4898], ["O", 0.9813, 0.9925, 0.0997], ["Y", 0.7057, 0.1119, 0.1287], ["O", 0.2671, 0.5838, 0.267], ["O", 0.614, 0.3076, 0.9595], ["Sc", 0.7246, 0.6341, 0.8328], ["O", 0.9517, 0.1639, 0.7354], ["O", 0.1495, 0.9963, 0.7232], ["Sc", 0.8837, 0.0778, 0.5721], ["O", 0.5979, 0.7761, 0.7857], ["O", 0.8808, 0.4303, 0.4599], ["O", 0.2355, 0.2594, 0.556], ["Y", 0.4777, 0.6512, 0.6545], ["O", 0.525, 0.2902, 0.5247], ["O", 0.0483, 0.2874, 0.2898], ["Sc", 0.6096, 0.8647, 0.3414], ["O", 0.3783, 0.6922, 0.0107]]}, "run_times": ["r²SCAN and HSE06 on the channel's crystal in our DFT code (8 atoms): 26 s on 16 vCPUs (Intel Xeon).", "melt and quench of the insulator on the channel with PET-MAD, 10 runs (219 atoms): 789 to 1,139 s each on 16 vCPUs (AMD EPYC).", "r²SCAN relaxation of the stack in our DFT code, 10 runs (219 atoms): 99 to 180 s each on 16 vCPUs (AMD EPYC, Intel Xeon).", "melt, quench and vibrations of the glass with PET-MAD, on its energy's gradient, 6 runs (100 atoms): 3,482 to 4,461 s each on 4 vCPUs (AMD EPYC).", "r²SCAN relaxation of the glass in our DFT code, 6 runs (100 atoms): 92 to 617 s each on 16 vCPUs (AMD EPYC, Intel Xeon).", "levels of the glass in our DFT code, once with HSE06 and twice with dielectric-dependent PBE0, 6 runs (100 atoms): 216 to 330 s each on 16 vCPUs (AMD EPYC, Intel Xeon)."]}